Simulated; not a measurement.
{"formula": "In6GaSn", "space_group": "P-1", "property": "Mössbauer parameters", "of": {"nucleus": "119Sn"}, "method": {"name": "r²SCAN", "program": "dft", "known_error": "In our tests its isomer shifts missed 27 measured ones by 0.12 mm/s on average, and its splittings were typically a quarter off, and too large for tin(II)."}, "notes": ["The parameters are for atoms at rest. Velocities are for the γ ray of 23.87 keV. The splitting has the sign of eQVzz, for the excited level's tabulated quadrupole moment Q of −132 mb (Stone, IAEA, INDC(NDS)-0833, 2021).", "The isomer shift is against CaSnO₃ or SnO₂, from the density at the nucleus by a straight line that is fitted to the measured shifts of 27 sites. How well it ranks similar crystals hasn't been tested.", "Spin–orbit coupling is left out, which can move the gradients at and beside In and Sn. In our tests it moved some heavy elements' by next to nothing, and Bi's in Bi₂Se₃ by over half.", "The remaining notes are on the crystal's structure and ground state.", "r²SCAN puts grey tin, the reference for Sn, about 0.1 eV per atom too far below white tin, the metal (against the real difference in Mehl et al., arXiv:2010.07168). So a metal's formation energy can be about 0.1 eV too high for each Sn atom, as our fit to measured intermetallics also finds, with a wide scatter. That changes its energy above the hull only where elemental Sn is a competing phase."], "values": {"sites": {"Sn": {"isomer_shift_mm_per_s": 2.67, "quadrupole_splitting_mm_per_s": 0.82, "Vzz_1e21_V_per_m2": -9.75, "asymmetry": 0.33, "Vzz_axis": "at 30° to its shortest bond (to In)"}}}, "structure": {"cell": {"a": 4.433, "b": 5.45, "c": 8.804, "alpha": 98.77, "beta": 93.87, "gamma": 98.04}, "sites": [["In", "2i", 0.2391, 0.506, 0.8808], ["In", "2i", 0.2547, 0.4972, 0.3729], ["In", "2i", 0.5015, 1.0076, 0.7669], ["Ga", "1a", 0, 0, 0], ["Sn", "1b", 0, 0, 0.5]], "relaxed_in": "r²SCAN", "starting_structure": "a calculated one from the Alexandria database"}, "ground_state": {"method": "r²SCAN", "program": "dft", "energy_above_hull_meV_per_atom": 42, "magnetic_order": "none"}, "notes_on_the_results": {"notes": ["By Löwdin's projections, Sn's valence shell holds 1.52 s and 2.34 p electrons, of which the p orbital along the axis of Vzz holds 0.86 electrons, and the two across it 0.74 each on average. These counts move charge from anions to cations, so they compare only between sites with like neighbours, and to about 0.03 electron. In our tests an imbalance of under 0.2 electron followed the gradient poorly. In a few test crystals an s electron was worth about +3.6 mm/s of shift, and a p electron −0.4."]}, "run_times": {"this_property": ["r²SCAN single point with electric field gradients, 2 runs (8 atoms): 30 s (960 k-points) and 62 s (2,080 k-points) on 16 vCPUs (AMD EPYC).", "r²SCAN single point (8 atoms, 462 k-points): 20 s on 16 vCPUs (AMD EPYC).", "Together these used 30 vCPU-minutes."]}}